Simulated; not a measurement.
{"formula": "CaYIrO6", "space_group": "P-31c", "property": "plasma frequency and Fermi velocity", "method": {"name": "r²SCAN", "program": "The DFT code and BoltzTraP2 26.3.1", "known_error": "In our tests on 28 metals, its plasma frequencies missed the measured ones by 13% in the median and were mostly too high, most of all in the magnets Fe and FeSn, at 1.7 and 2.6 times the measured."}, "notes": ["BoltzTraP2 interpolated the bands from 776 irreducible k-points. The sums over the Fermi surface are at 300 K, without spin–orbit coupling. The plasma frequency is Drude's, unscreened. All electrons are taken to have one mean free path λ, which isn't calculated. Correlations that make electrons heavier are left out.", "These are the figures of the magnetic order that is given, and can change much with that order.", "The remaining notes are on the crystal's structure and ground state.", "Without a U, r²SCAN can turn an insulating oxide or halide with moments into a metal.", "The magnetic orders were compared without spin–orbit coupling, which is strong on Ir, and can change which is lowest.", "r²SCAN can give a metal moments that are too large, or that the real one lacks, and can choose the wrong order."], "caution": "The crystal's structure or ground state is in some doubt; see the notes after the results.", "structure": {"cell": {"a": 5.511, "c": 9.372}, "sites": [["Ca", "2b", 0, 0, 0], ["Y", "2c", "1/3", "2/3", 0.25], ["Ir", "2d", "2/3", "1/3", 0.25], ["O", "12i", 0.0471, 0.383, 0.636]], "relaxed_in": "r²SCAN", "starting_structure": "a calculated one from the Alexandria database"}, "values": {"plasma_frequency_eV": 1.0, "rms_fermi_velocity_1e5_m_per_s": 1.16, "resistivity_times_mean_free_path_1e-16_ohm_m2": 61.1, "lowest_plasma_frequency_eV": 0.88, "highest_plasma_frequency_eV": 1.2, "resistivity_times_mean_free_path_along_best_axis_1e-16_ohm_m2": 42.7, "resistivity_times_mean_free_path_along_worst_axis_1e-16_ohm_m2": 78.0, "spin_polarisation_of_current_percent": 100}, "ground_state": {"method": "r²SCAN", "program": "dft", "energy_above_hull_meV_per_atom": 119, "magnetic_order": "ferromagnetic"}, "notes_on_the_results": {"notes": ["The plasma frequency is 0.88 eV in the ab plane and 1.20 along c, with a root mean square of 1.00.", "The resistivity times λ is 78.0 × 10⁻¹⁶ Ω m² in the ab plane and 42.7 along c, with a harmonic mean of 61.1.", "The mean plasma frequency is 1.00 eV for the majority spin and 0.01 eV for the minority spin, which add in squares. In these sums the two spins have 0.38 and 0.00 states per eV and atom. With one relaxation time, the current's spin polarisation is 100%, in favour of the majority spin.", "The remaining notes are on the crystal's structure and ground state.", "The Ir ions lie on a symmetry axis and, by a rough count from the net moment, may have their d level partly filled. Uniform strains that split it led to no clearly lower state, but no run started from a Jahn–Teller distortion that alternates from ion to ion. So r²SCAN could have missed a gap that needs such a distortion, or an order of the orbitals or charges."]}, "run_times": {"this_property": ["r²SCAN single point with band energies, 8 runs (18 atoms, 600 k-points, spin-polarised): from 27 s (bands at 50 k-points) to 50 s (bands at 320 k-points) on 16 vCPUs (AMD EPYC), summing to 5.3 min.", "BoltzTraP2, band interpolation and Boltzmann transport, 4 runs (18 atoms): from 3 s (7 bands, 50 irreducible k-points) to 8 s (8 bands, 776 irreducible k-points) on 4 vCPUs (AMD EPYC), summing to 20 s.", "Together these used 86 vCPU-minutes."]}}